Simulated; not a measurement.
{"formula": "Hf2Pd9Sb", "space_group": "P4/mmm", "property": "Mössbauer parameters", "of": {"nucleus": "121Sb"}, "method": {"name": "r²SCAN", "program": "dft", "known_error": "In our tests its isomer shifts missed 16 measured ones by 0.5 mm/s on average, and its quadrupole couplings missed 83 measured ones of various elements, three of them Sb's, by 10% in the median."}, "notes": ["The parameters are for atoms at rest. Velocities are for the γ ray of 37.13 keV. The coupling is eQVzz, for the ground level's tabulated quadrupole moment Q of −543 mb (Stone, IAEA, INDC(NDS)-0833, 2021).", "The isomer shift is against InSb, from the density at the nucleus by a straight line that is fitted to the measured shifts of 16 sites. In our tests that line put InSb itself at +0.47 mm/s, and not at zero. How well it ranks similar crystals hasn't been tested.", "Spin–orbit coupling is left out, which can move the gradients at and beside Hf and Sb. In our tests it moved some heavy elements' by next to nothing, and Bi's in Bi₂Se₃ by over half."], "structure": {"cell": {"a": 3.99, "c": 12.019}, "sites": [["Hf", "2g", 0, 0, 0.3345], ["Pd", "1c", 0.5, 0.5, 0], ["Pd", "2e", 0, 0.5, 0.5], ["Pd", "2h", 0.5, 0.5, 0.3355], ["Pd", "4i", 0, 0.5, 0.1725], ["Sb", "1a", 0, 0, 0]], "relaxed_in": "r²SCAN", "starting_structure": "a calculated one from the Alexandria database"}, "values": {"sites": {"Sb": {"isomer_shift_mm_per_s": 0.7, "quadrupole_coupling_mm_per_s": -2.53, "Vzz_1e21_V_per_m2": 5.76, "asymmetry": 0, "Vzz_axis": "along c"}}}, "ground_state": {"method": "r²SCAN", "program": "dft", "energy_above_hull_meV_per_atom": 18, "magnetic_order": "none"}, "notes_on_the_results": {"notes": ["By Löwdin's projections, Sb's valence shell holds 1.62 s and 3.29 p electrons, of which the p orbital along the axis of Vzz holds 1.07 electrons, and the two across it 1.11 each on average. These counts move charge from anions to cations, so they compare only between sites with like neighbours, and to about 0.03 electron. In our tests an imbalance of under 0.2 electron followed the gradient poorly. In a few test crystals an s electron was worth about −19 mm/s of shift, and a p electron +1."]}, "run_times": {"this_property": ["r²SCAN single point with electric field gradients (12 atoms, 968 k-points): 27 s on 16 vCPUs (Intel Xeon).", "r²SCAN single point with electric field gradients (12 atoms, 486 k-points): 57 s on 4 vCPUs (Intel Xeon).", "r²SCAN single point (12 atoms, 486 k-points): 69 s on 4 vCPUs (Intel Xeon).", "Together these used 16 vCPU-minutes."]}}